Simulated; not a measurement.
{"formula": "MgPt3", "space_group": "I4/mmm", "property": "electric field gradients and quadrupole couplings", "method": {"name": "r²SCAN", "program": "dft", "known_error": "These runs use's own PAW data, which differ from the ground state's."}, "notes": ["The gradients are for atoms at rest. Vzz is the tensor's principal value of largest size. A coupling is the size of eQVzz/h, for the isotope's tabulated quadrupole moment Q (Stone, IAEA, INDC(NDS)-0833, 2021). A site's number counts its element's sites in the structure's order.", "Spin–orbit coupling is left out, which can move the gradients at and beside Pt. In our tests it moved some heavy elements' by next to nothing, and Bi's in Bi₂Se₃ by over half."], "caution": "Some of these results are doubtful; see the notes after them.", "values": {"sites": {"Mg": {"Vzz_1e21_V_per_m2": -0.12, "asymmetry": 0.0, "isotope": "25Mg", "quadrupole_coupling_size_MHz": 0.592, "highest_NQR_line_MHz": 0.178}, "Pt1": {"Vzz_1e21_V_per_m2": -6.02, "asymmetry": 0.62, "Vzz_axis": "at right angles to c"}, "Pt2": {"Vzz_1e21_V_per_m2": 8.06, "asymmetry": 0.0, "Vzz_axis": "along c"}, "Pt3": {"Vzz_1e21_V_per_m2": -4.13, "asymmetry": 0.0, "Vzz_axis": "along c"}}}, "structure": {"cell": {"a": 3.953, "c": 15.592}, "sites": [["Mg", "4e", 0, 0, 0.1231], ["Pt", "4c", 0, 0.5, 0], ["Pt", "4d", 0, 0.5, 0.25], ["Pt", "4e", 0, 0, 0.3758]], "relaxed_in": "r²SCAN", "starting_structure": "a calculated one from the Alexandria database"}, "ground_state": {"method": "r²SCAN", "program": "dft", "energy_above_hull_meV_per_atom": 26, "magnetic_order": "none"}, "notes_on_the_results": {"notes": ["By Löwdin's projections in the DFT code, Pt1's d orbitals hold 9.11 electrons, and dxy + dx²−y² − (dxz + dyz)/2 − dz² is +0.17, with z along the axis of Vzz; Pt2's d orbitals hold 9.13 electrons, and dxy + dx²−y² − (dxz + dyz)/2 − dz² is −0.08, with z along the axis of Vzz; Pt3's d orbitals hold 9.10 electrons, and dxy + dx²−y² − (dxz + dyz)/2 − dz² is +0.14, with z along the axis of Vzz. These counts move charge from anions to cations, so they compare only between sites with like neighbours, and to about 0.03 electron. A positive imbalance makes Vzz more positive, but uneven p orbitals, which aren't counted, often outweigh it.", "The gradient at Pt1, Pt2 and Pt3 is what is left of large parts that cancel.", "At Mg, a coarser mesh of k-points may change the gradient by up to a quarter, or by 0.04 × 10²¹ V/m² where it is small.", "We haven't compared a gradient at Pt1, Pt2 and Pt3 with measurement, so the known error doesn't cover it.", "The remaining notes are on the crystal's structure and ground state.", "The crystal lies 26 meV per atom above another structure of this formula, one from the Materials Project in space group Pm-3m."]}, "run_times": {"this_property": ["r²SCAN single point with electric field gradients (8 atoms, 3,087 k-points): 45 s on 4 vCPUs (Intel Xeon).", "r²SCAN single point with electric field gradients on a coarser k-mesh as a check (8 atoms, 1,600 k-points): 48 s on 4 vCPUs (Intel Xeon).", "r²SCAN single point (8 atoms, 800 k-points): 34 s on 4 vCPUs (Intel Xeon).", "Together these used 8.5 vCPU-minutes."]}}